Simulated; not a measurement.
{"formula": "PuIBrF", "space_group": "R3m", "property": "electric field gradients and quadrupole couplings", "method": {"name": "r²SCAN+rVV10", "program": "dft", "known_error": "In our tests on 74 crystals, none a known magnet or with a U, 83 quadrupole couplings lay typically 10% from the measured ones, but small ones can be far off, and in four salts with nearly degenerate d orbitals Fe's Mössbauer splittings were mostly 1.6 to 3 times too large."}, "notes": ["The gradients are for atoms at rest. Vzz is the tensor's principal value of largest size. A coupling is the size of eQVzz/h, for the isotope's tabulated quadrupole moment Q (Stone, IAEA, INDC(NDS)-0833, 2021).", "Spin–orbit coupling is left out, which can move the gradients at and beside Pu and I. In our tests it moved some heavy elements' by next to nothing, and Bi's in Bi₂Se₃ by over half.", "The gradients are those of the magnetic state, whose order, uneven filling of the orbitals or slight distortion can give a site a gradient or an asymmetry that the structure's symmetry forbids. Where it makes a site's atoms differ, the largest is given. An NQR line leaves out the hyperfine field of that order, which would split it.", "The remaining notes are on the crystal's structure and ground state.", "A partly filled 5f shell has several states in r²SCAN, and a calculation can end in one that is up to 0.1 eV per atom above the lowest, with another gap and another ranking of the magnetic orders.", "r²SCAN puts the filled 5f levels of plutonium too high and the empty ones too low, so the real gap may be much wider than r²SCAN's, as it was by 1.5 to 2 eV in our tests of three dioxides.", "r²SCAN+rVV10 can choose the wrong magnetic order, or give one to a crystal that really has none."], "caution": "The crystal's structure or ground state is in some doubt; see the notes after the results.", "values": {"sites": {"Pu": {"Vzz_1e21_V_per_m2": null}, "I": {"Vzz_1e21_V_per_m2": 6.9, "asymmetry": 0.78, "isotope": "127I", "quadrupole_coupling_size_MHz": 115, "highest_NQR_line_MHz": 31.5}, "Br": {"Vzz_1e21_V_per_m2": 3.65, "asymmetry": 0.08, "Vzz_axis": "along c", "isotope": "79Br", "quadrupole_coupling_size_MHz": 27.2, "highest_NQR_line_MHz": 13.6}, "F": {"Vzz_1e21_V_per_m2": -6.43, "asymmetry": 0.0}}}, "structure": {"cell": {"a": 4.16, "c": 22.136}, "sites": [["Pu", "3a", 0, 0, 0], ["I", "3a", 0, 0, 0.2335], ["Br", "3a", 0, 0, 0.4192], ["F", "3a", 0, 0, 0.6663]], "relaxed_in": "r²SCAN+rVV10", "starting_structure": "a calculated one from the Alexandria database"}, "ground_state": {"method": "r²SCAN+rVV10", "program": "dft", "energy_above_hull_meV_per_atom": 0, "magnetic_order": "ferromagnetic", "kind_of_order_is_decided_in_this_method": false}, "notes_on_the_results": {"notes": ["In 10²¹ V/m², Vzz comes out as +18.5 (asymmetry 0.52) at Pu. That isn't given as a value, since the f shell may be partly filled, and this calculation can't be relied on for which of its orbitals are filled.", "By Löwdin's projections, Br's p orbital along the axis of Vzz holds 1.75 electrons, and the two across it 1.77 each on average. These counts move charge from anions to cations, so they compare only between sites with like neighbours, and to about 0.03 electron. In our tests an imbalance of under 0.2 electron followed the gradient poorly.", "The remaining notes are on the crystal's structure and ground state.", "The ground state's moments on plutonium are the spins alone, without the orbital moments that spin–orbit coupling brings. The real moments on plutonium, and their order, may be quite different, or they may vanish.", "The magnetic order is undecided, since an order that lay near or below parallel spins in rougher runs has no final run on this structure.", "A distortion to a lower symmetry strains the crystal by up to 0.4% and shifts atoms by up to 0.02 Å, which is averaged out in the structure that is given."]}, "run_times": {"this_property": ["r²SCAN+rVV10 single point with electric field gradients (8 atoms, 216 k-points, spin-polarised): 86 s on 16 vCPUs (Intel Xeon).", "r²SCAN+rVV10 single point (8 atoms, 216 k-points, spin-polarised): 2.1 min on 16 vCPUs (Intel Xeon).", "Together these used 57 vCPU-minutes."]}}